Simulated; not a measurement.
{"formula": "Zr4Co4Si7", "space_group": "I4/mmm", "property": "Bader charges", "method": {"name": "r²SCAN, with Bader's analysis of the density", "program": "our DFT code", "known_error": "In our tests on over 100 crystals, our DFT code's and VASP's mean charges of an element differed by 0.01 e in the median, and by about 0.3 e at most, in perchlorates, where our DFT code's match a calculation with all the electrons."}, "notes": ["Sites are numbered by element in the order of the structure's list, and are given only where an element's atoms differ by 0.05 e or more.", "A Bader charge is not an oxidation state: in a salt it's usually smaller, and in an alloy it also counts how the atoms share the space.", "Our own script averages the atoms' charges, and gives any maximum of the density on a bond between two like atoms of a non-metal or metalloid to those atoms.", "Electrons between the atoms, as in an electride, count as an atom's unless the density has a maximum there.", "The remaining notes are on the crystal's structure and ground state.", "r²SCAN puts the magnetic metals Cr, Fe and Co too low in energy beside many of their compounds, so one that has been made can seem unstable, most of all where that element is among its competing phases."], "structure": {"cell": {"a": 12.879, "c": 5.041}, "sites": [["Zr", "8h", 0.3621, 0.3621, 0], ["Zr", "8i", 0.1976, 0, 0], ["Co", "16k", 0.1473, 0.6473, 0.25], ["Si", "4e", 0, 0, 0.249], ["Si", "8h", 0.2116, 0.2116, 0], ["Si", "8i", 0.4082, 0, 0], ["Si", "8j", 0.1952, 0.5, 0]], "relaxed_in": "r²SCAN", "starting_structure": "a calculated one from the Materials Project"}, "values": {"mean_charges_e": {"Zr": 1.41, "Co": -0.64, "Si": -0.44}, "charges_of_unlike_sites_e": {"Si1": -1.47, "Si2": -0.65, "Si3": 0.13, "Si4": -0.29}, "mean_basin_volumes_Å3": {"Zr": 13.7, "Co": 12.3, "Si": 15.0}}, "ground_state": {"method": "r²SCAN", "program": "our DFT code", "energy_above_hull_meV_per_atom": 10, "magnetic_order": "none"}, "run_times": {"this_property": ["Our DFT code, r²SCAN single point with Bader charges (30 atoms, 320 k-points): 31 s on 16 vCPUs (AMD EPYC)."]}}